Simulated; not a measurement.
{"material": "amorphous Ta₇₀Al₁₃Si₉Sc₈ oxide", "family": "amorphous high-κ oxides", "design": {"base": "Ta", "second": "Si", "second_percent": 9, "third": "Al", "third_percent": 13, "fourth": "Sc", "fourth_percent": 8, "nitrogen": 0}, "nominal_atomic_percent": {"Al": 4.01, "O": 69.18, "Sc": 2.47, "Si": 2.77, "Ta": 21.57}, "method": "One cell of this glass, which learned potentials quenched from the melt and DFT then relaxed. One cell's values scatter about the glass's. Springs kept the hot anions from pairing. So fast a quench leaves more disorder than a real glass has, and the composition may really crystallise or unmix. VASP then calculated the cells in r²SCAN+rVV10 at one k-point, without spin. A cell counts as relaxed if no force is over 0.15 eV/Å. A learned potential proposes how the ions follow a strain or a field, and directions in which it slides are pinned. That can leave one cell's modulus a fifth too high. The moduli are Voigt's averages, an upper bound. Neighbours are counted within 1.32 times the cation's usual distance to its three nearest anions, and their means are over the cations. The mean bond length averages each kind of bond's median. The formation energy is from the elements' crystals and molecules, whose runs had their own cutoff and k-meshes, with no correction. The electrons' responses are plain r²SCAN's. The spectrum is of independent electrons on a finer mesh, with the empty bands raised by HSE06's shift. Tauc's line is fitted where α is 30,000 to 200,000 per cm, and no gap is given where it ends well below the cells' lowest transitions. The index is at 633 nm, from ε∞ in a finite field, with that spectrum's dispersion.", "check_against_measurements": {"summary": "Against measurements on dense films and bulk glasses of oxides and oxynitrides, this method's mean error, and its root-mean-square error in a change, were: density 1% low and 5% (45 cases); Young's modulus 18% low and 21% (29 cases); index 1% high and 3% (34 cases); dielectric constant κ 3% low and 37% (76 cases); Tauc gap 13% low and 23% (31 cases, and 1 with no value). Over amorphous materials of all sorts, they were 1% high and 2% for 50 bond lengths, and 1% high and 13% for 53 coordination numbers. No formation energy or thermal conductivity was compared.", "properties": {"density": {"bar": "met", "least_change_taken_as_resolved": "12%"}, "Young's modulus": {"bar": "missed, with an error in a change of 21% (23% among films), against a bar of 11% and 64% for predicting no change", "least_change_taken_as_resolved": "26%"}, "refractive index": {"bar": "missed, with an error in a change of 4.1% among films, against a bar of 3.5% and 19% for predicting no change", "least_change_taken_as_resolved": "7%"}, "dielectric constant κ": {"bar": "missed, with an error in a change of 37% (45% among films), against a bar of 15% and 90% for predicting no change", "least_change_taken_as_resolved": "57%"}, "Tauc gap": {"bar": "missed, with an error in a change of 23%, against a bar of 9% and 39% for predicting no change", "least_change_taken_as_resolved": "26%"}, "mean bond length": {"bar": "missed, with an error in a change of 2.7% among films, against a bar of 2% and 22% for predicting no change", "least_change_taken_as_resolved": "4%"}, "mean coordination number": {"bar": "missed, with an error in a change of 13% (15% among films), against a bar of 10% and 69% for predicting no change", "least_change_taken_as_resolved": "17%"}}}, "atoms_in_the_cell": {"Al": 4, "O": 69, "Sc": 3, "Si": 3, "Ta": 21}, "density_g_per_cm3": 6.678, "youngs_modulus_gpa": 111.628, "mean_coordination": 5.419, "mean_bond_length_angstrom": 1.939, "formation_energy_ev_per_atom": -3.089, "bulk_modulus_gpa": 85.427, "shear_modulus_gpa": 43.529, "failures": [], "structure_from_the_learned_potential": {"cubic_cell_side_angstrom": 10.967, "positions_angstrom": {"Al": [[8.316, 9.09, 9.901], [9.113, 1.846, 1.869], [8.438, 6.947, 1.083], [7.514, 6.302, 7.261]], "O": [[5.641, 0.898, 10.258], [5.061, 0.078, 3.946], [8.331, 1.574, 0.196], [2.168, 1.982, 0.724], [1.975, 6.715, 3.467], [3.005, 4.705, 5.394], [0.243, 8.046, 6.416], [4.092, 7.268, 4.635], [9.458, 10.176, 10.798], [6.74, 0.228, 1.763], [6.023, 8.888, 3.133], [3.068, 6.722, 7.337], [9.488, 2.815, 9.241], [3.42, 9.081, 2.17], [0.03, 5.43, 2.038], [7.446, 7.969, 0.049], [1.578, 0.163, 6.711], [6.013, 6.446, 6.377], [4.967, 9.285, 5.847], [8.286, 9.067, 4.102], [5.608, 3.741, 1.429], [1.163, 2.99, 6.647], [6.993, 6.679, 8.874], [9.44, 8.325, 1.66], [8.54, 7.435, 6.41], [9.558, 6.185, 10.906], [2.901, 3.423, 3.225], [7.356, 1.711, 7.597], [3.826, 3.812, 10.609], [9.918, 10.304, 5.821], [5.009, 8.298, 8.347], [1.099, 9.976, 1.391], [3.659, 2.017, 5.596], [2.98, 2.097, 8.458], [5.001, 8.945, 10.767], [7.486, 0.401, 5.174], [7.973, 4.642, 7.495], [9.422, 0.25, 8.399], [6.677, 3.291, 10.112], [10.874, 4.268, 4.814], [0.877, 4.149, 10.792], [0.486, 1.706, 4.392], [4.051, 10.686, 7.859], [0.811, 6.665, 9.349], [1.244, 9.552, 8.867], [5.636, 2.869, 3.988], [5.711, 5.983, 0.479], [5.311, 5.406, 3.55], [9.024, 0.21, 2.77], [3.237, 10.791, 10.197], [1.291, 7.441, 1.012], [10.123, 3.135, 2.548], [10.614, 1.102, 1.045], [2.433, 0.816, 3.128], [4.404, 4.431, 7.638], [7.558, 2.647, 2.244], [0.069, 9.255, 3.541], [4.035, 6.231, 9.697], [2.432, 9.377, 4.409], [0.843, 1.374, 9.519], [9.656, 2.233, 6.153], [6.993, 9.883, 9.091], [3.453, 5.419, 1.685], [8.099, 5.612, 2.226], [8.144, 4.315, 4.371], [2.165, 4.489, 8.561], [9.931, 6.734, 4.137], [4.586, 1.461, 1.731], [9.516, 8.341, 8.853]], "Sc": [[1.006, 10.734, 4.889], [1.167, 2.412, 2.473], [3.009, 0.089, 1.173]], "Si": [[4.586, 4.815, 0.7], [3.412, 5.517, 8.406], [0.071, 2.824, 5.495]], "Ta": [[9.605, 8.269, 5.166], [3.393, 5.433, 3.659], [2.197, 2.994, 10.076], [9.943, 1.093, 10.027], [1.689, 8.404, 2.634], [5.708, 7.292, 10.056], [10.174, 10.02, 1.694], [7.079, 10.475, 3.462], [9.771, 4.965, 3.406], [2.304, 0.188, 8.412], [4.366, 9.131, 4.042], [7.764, 3.206, 8.625], [6.324, 1.919, 0.718], [8.747, 0.683, 6.563], [0.379, 5.968, 0.208], [4.625, 7.576, 6.598], [3.041, 3.339, 6.745], [0.261, 8.099, 8.289], [4.094, 1.825, 3.646], [5.148, 10.232, 9.383], [6.738, 4.219, 3.149]]}}, "structure_relaxed_by_dft": {"cubic_cell_side_angstrom": 10.916, "positions_angstrom": {"Al": [[8.353, 9.108, 9.77], [9.022, 1.869, 1.849], [8.458, 6.925, 1.049], [7.503, 6.303, 7.241]], "O": [[5.64, 0.935, 10.134], [5.011, 0.072, 3.931], [8.271, 1.62, 0.175], [2.136, 1.855, 0.742], [1.922, 6.668, 3.472], [3.035, 4.664, 5.371], [0.253, 7.966, 6.358], [4.0, 7.216, 4.69], [9.419, 10.16, 10.749], [6.668, 0.246, 1.703], [5.975, 8.829, 3.098], [3.062, 6.646, 7.492], [9.45, 2.825, 9.17], [3.412, 8.988, 2.179], [0.039, 5.399, 2.058], [7.509, 8.006, 0.017], [1.51, 0.162, 6.664], [5.981, 6.371, 6.383], [5.022, 9.178, 5.857], [8.25, 9.056, 4.027], [5.575, 3.843, 1.339], [1.159, 3.0, 6.655], [6.987, 6.596, 8.872], [9.467, 8.272, 1.634], [8.446, 7.511, 6.408], [9.529, 6.099, 10.827], [2.824, 3.419, 3.18], [7.278, 1.731, 7.554], [3.829, 3.647, 10.594], [9.849, 10.274, 5.789], [4.95, 8.188, 8.406], [1.104, 9.945, 1.373], [3.614, 1.964, 5.564], [2.994, 2.026, 8.401], [5.042, 8.986, 10.779], [7.425, 0.437, 5.1], [8.027, 4.659, 7.391], [9.306, 0.226, 8.379], [6.64, 3.357, 10.025], [10.773, 4.294, 4.855], [0.914, 4.041, 10.827], [0.483, 1.756, 4.373], [4.012, 10.555, 7.774], [0.848, 6.519, 9.308], [1.31, 9.409, 8.82], [5.543, 2.933, 3.936], [5.736, 6.11, 0.622], [5.249, 5.472, 3.497], [8.954, 0.246, 2.739], [3.246, 10.748, 10.133], [1.302, 7.398, 0.983], [10.026, 3.134, 2.558], [10.543, 1.134, 1.044], [2.394, 0.803, 3.121], [4.43, 4.36, 7.662], [7.457, 2.656, 2.216], [0.067, 9.243, 3.528], [4.121, 5.971, 9.873], [2.429, 9.342, 4.386], [0.838, 1.302, 9.452], [9.6, 2.221, 6.159], [6.968, 9.793, 8.969], [3.39, 5.421, 1.605], [8.072, 5.609, 2.189], [8.051, 4.307, 4.327], [2.178, 4.39, 8.587], [9.85, 6.736, 4.118], [4.555, 1.513, 1.708], [9.551, 8.267, 8.811]], "Sc": [[1.034, 10.739, 4.803], [1.105, 2.403, 2.416], [3.026, 0.037, 1.176]], "Si": [[4.527, 4.934, 0.526], [3.442, 5.4, 8.487], [0.059, 2.84, 5.505]], "Ta": [[9.549, 8.28, 5.146], [3.338, 5.379, 3.589], [2.207, 2.878, 10.048], [9.876, 1.109, 9.971], [1.665, 8.344, 2.615], [5.794, 7.333, 10.092], [10.131, 9.999, 1.695], [7.015, 10.447, 3.396], [9.691, 4.956, 3.42], [2.275, 0.138, 8.342], [4.354, 9.065, 4.06], [7.732, 3.244, 8.537], [6.249, 2.002, 0.667], [8.652, 0.68, 6.524], [0.402, 5.879, 0.228], [4.586, 7.483, 6.607], [3.043, 3.308, 6.726], [0.335, 7.958, 8.231], [4.053, 1.829, 3.63], [5.129, 10.203, 9.318], [6.66, 4.281, 3.061]]}}, "run_times": ["melt and quench on the learned potential PET-MAD-S 1.6 (with VASP's single points, to correct its pressure), 6 runs (97 to 101 atoms): 10,707 to 11,776 s each on 4 vCPUs (AMD EPYC).", "r²SCAN+rVV10 relaxation in VASP, 6 runs (97 to 101 atoms): 541 to 1,659 s each on 16 vCPUs (AMD EPYC, Intel Xeon).", "r²SCAN response to a field in VASP, 4 runs (97 to 101 atoms): 1,558 to 2,792 s each on 16 vCPUs (AMD EPYC, Intel Xeon).", "r²SCAN+rVV10 force constants in VASP, 4 runs (97 to 101 atoms): 361 to 1,055 s each on 16 vCPUs (AMD EPYC, Intel Xeon).", "r²SCAN+rVV10 elastic constants in VASP, 5 runs (97 to 101 atoms): 578 to 1,410 s each on 16 vCPUs (AMD EPYC, Intel Xeon).", "HSE06 levels in VASP, 4 runs (97 to 101 atoms): 194 to 1,828 s each on 16 vCPUs (AMD EPYC, Intel Xeon).", "r²SCAN optical spectrum in VASP, 4 runs (97 to 101 atoms): 684 to 1,187 s each on 16 vCPUs (AMD EPYC, Intel Xeon).", "r²SCAN response to a field in VASP (again, by damped steps, as the Born charges had missed their sum rule) (101 atoms): 3,321 s on 16 vCPUs (Intel Xeon).", "r²SCAN+rVV10 elastic constants in VASP, with no result: 1,041 s on 16 vCPUs (Intel Xeon)."]}